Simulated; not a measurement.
{"formula": "TaCoSn", "space_group": "F-43m", "property": "surface energy and band edges", "of": {"face": "(3 1 1)", "terminations": ["half a plane of Co, with Sn at 0.45 Å beneath it as cut", "half a plane of Co, with Ta at 0.45 Å beneath it as cut"]}, "method": {"name": "r²SCAN on a slab", "program": "dft"}, "notes": ["The cut leaves half of one plane on each side, and a face that ends in a whole plane can have very different values.", "The cut breaks 17.2 Ta–Sn (2.96 Å), 10.3 Co–Sn (2.56 Å) and 10.3 Ta–Co (2.56 Å) bonds per nm², for the two new faces together.", "The slab's two sides differ, so its energy and stress are their means, and any pair of numbers is in the order of the terminations.", "The slab is bare and stoichiometric. A learned potential (PET-OMat) chose its cut.", "The values leave out spin–orbit coupling.", "The remaining notes are on the crystal's structure and ground state.", "In an intermetallic compound, boride, carbide or silicide of a transition metal, the gap in r²SCAN can be too wide as well as too narrow."], "caution": "Some of these results are doubtful; see the notes after them.", "values": {"mean_surface_energy_J_per_m2": null, "ionisation_energy_eV": null, "electron_affinity_eV": null}, "structure": {"cell": {"a": 5.919}, "sites": [["Ta", "4a", 0, 0, 0], ["Co", "4c", 0.25, 0.25, 0.25], ["Sn", "4b", 0.5, 0.5, 0.5]], "relaxed_in": "r²SCAN", "starting_structure": "a calculated one from the Materials Cloud three-dimensional crystals database, as copied in the data set Massive Atomic Diversity", "slab": {"atoms": 72, "thickness_A": 21.4, "surface_cell": {"a": 7.25, "b": 8.37, "gamma": 73.2}}}, "ground_state": {"method": "r²SCAN", "program": "dft", "energy_above_hull_meV_per_atom": 0, "magnetic_order": "none"}, "notes_on_the_results": {"notes": ["As cut, the slab has an electric field inside, from a polar cut or from charge that passes between its sides, and it wasn't relaxed. Another termination of this face needn't have one. Such a field tilts a slab's levels, and makes its energy depend on its thickness. So its figures are unreliable, and none is given as a value."], "on_the_method": {"known_error": "None applies, since it gives no value."}}, "run_times": {"this_property": ["The learned potential PET-OMat, first guess at the structure, which DFT may not use (3 atoms): 10 s on 4 vCPUs (AMD EPYC).", "The learned potential PET-OMat, screening and relaxations of candidate slabs, 4 runs (at most 128 atoms): from 27 s (1 face) to 99 s (7 faces) on 16 vCPUs, summing to 3.4 min.", "r²SCAN single point, 13 runs: from 8 s (3 atoms, 200 k-points) to 1.8 min (3 atoms, 3,848 k-points) on 4 vCPUs (AMD EPYC), summing to 9.4 min.", "r²SCAN single point, 18 runs: from 23 s (42 atoms, 16 k-points, cell with vacuum) to 7.0 min (72 atoms, 56 k-points, cell with vacuum) on 16 vCPUs (AMD EPYC), summing to 39 min.", "r²SCAN relaxation in a fixed cell, 10 runs (cell with vacuum): from 29 s (27 atoms, 16 k-points, 6 steps) to 6.1 min (72 atoms, 25 k-points, 6 steps) on 16 vCPUs (AMD EPYC), summing to 18 min.", "r²SCAN relaxation in a fixed cell (21 atoms, 12 k-points, cell with vacuum, 7 steps): 75 s on 4 vCPUs (AMD EPYC).", "r²SCAN single point with band energies, 2 runs (cell with vacuum): 52 s (30 atoms, 35 k-points, bands at 33 k-points) and 1.8 min (42 atoms, 100 k-points, bands at 28 k-points) on 16 vCPUs (AMD EPYC).", "r²SCAN single point with band energies, 2 runs (3 atoms, bands at 1 k-point): 6 s (7×7×7 k-mesh) and 6 s (5×5×5 k-mesh) on 4 vCPUs (AMD EPYC).", "HSE06 single point with band energies (3 atoms, 7×7×7 k-mesh, bands at 4 k-points): 13 s on 16 vCPUs (Intel Xeon 6975P-C).", "HSE06 single point, 3 runs (cell with vacuum): from 7.1 min (21 atoms, 12 k-points) to 47 min (30 atoms, 16 k-points) on 16 vCPUs (AMD EPYC), summing to 88 min.", "HSE06 single point (54 atoms, 9 k-points, cell with vacuum): 8.3 min on 16 vCPUs (AMD EPYC).", "Together these used 43 vCPU-hours.", "These runs were for 7 cuts of its faces together."]}}